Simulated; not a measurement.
{"material": "NiTe2", "space_group": "P-3m1 (164)", "method": "Plane-wave PAW DFT in our DFT code, on a perfect, fully ordered crystal, which may really be disordered, or stable only at another pressure or temperature. The main method, r²SCAN, relaxed it at 0 K within its space group, and searched its primitive cell for a lower electronic or magnetic state. Its Fermi surface is in r²SCAN, PBEsol, LAK (the meta-GGA of Lebeda, Aschebrock and Kümmel), HSE06 and r²SCAN with spin–orbit coupling, all from that structure and any moments, with no further search. Spin–orbit coupling is left out unless it's named. The interpolated bands were cut into sheets at a row of energies, for a thermal mean at 295 K, and Chambers's formula was summed over the electrons' semiclassical orbits on them, without magnetic breakdown. Except in any section on phonons, the scattering isn't calculated. Every state is assumed to have either the same mean free path λ or the same relaxation time, whose size then cancels from the weak-field Hall coefficient.", "definitions": "The Hall tensor R is that of E = (R B) × J, and is negative for electrons. Its mean is a third of its trace. The Hall density is 1/|eR|, from that mean, and counts the carriers only for a single round pocket. ρλ is the resistivity times an equal path, and its mean is that of the mean conductivity. The Hall mobility is the size of the mean R over the mean resistivity, so in an anisotropic metal it mixes directions. It's left out where the anisotropy is extreme, or puts it above the mobility for every choice of axes. The ballistic conductance is per area of the named plane. x lies along a, y in the plane of a and b, and z at right angles to both.", "tests": "Our tests, as shares of a Hall tensor's largest component (or of 0.5e-10 m³/C, if that is more), for assumed scattering: in the main method, finer meshes and sheets moved about 4,000 metals' tensors at 0 K by a median 0.3%, about one in 100 by over 10%, and the worst by 56%. Our own sum over the triangles stands in for the orbits where the usual sheets failed, where ρλ differs over tenfold between directions, or where the tensors at 0 and 295 K lie very far apart. In PBEsol, VASP with BoltzTraP2 repeated 131 cells of up to 8 atoms within a median 2.5% for equal paths and 5% for equal times, though a tenth were over about 20% off, and the worst 73%. The finer settings moved the mean transverse magnetoresistance at 100 T nm by a median 0.3% of itself and up to 20%, where it's over 0.001%. HSE06's k-mesh is twice as coarse as the others', and neither it nor the phonons' meshes were tested.", "lab_check": "Our Hall coefficients missed their lab check, which was fixed beforehand for equal paths. In 15 nonmagnetic compounds at room temperature, two of them silicides and none an aluminide, the main method's differed from the measured ones by a median 59%, with one sign wrong, and 5 of 14 elements' signs were wrong too. For equal times the compounds' differed by 57%, with no sign wrong. With the phonons' own scattering they differed by 39%, with no sign wrong, in the 14 that gave a value. Most of the measurements are of films or were read off figures, and three doubtful ones were left out. Other studies of three of our worst misses, which we looked for only afterwards, differ from those used by up to tenfold and lie nearer to ours, so these figures may overstate our errors up to twofold.", "series": ["The Ni–Te system: Hall coefficients", "Crystals in P-3m1 with 2 Te and 1 X in the primitive cell: Hall coefficients"], "doubts": ["Dispersion may matter to its structure, and was left out, so any weakly bound layers or chains may lie too far apart.", "Some of these results are doubtful; see the notes after them."], "with_the_phonons'_scattering": {"method": "The linearised Boltzmann equation was solved at 295 K, at each functional's own 0 K lattice and without spin–orbit coupling, with harmonic phonons and their couplings from density-functional perturbation theory. It leaves out thermal expansion, anharmonicity, defects and all other scattering. The mean free path is ρλ over the resistivity, averaged over three axes.", "doubts": ["Some of these results are doubtful; see the notes after them."], "by_method": {"r²SCAN": {"Hall_coefficient_1e-10_m3_C": {"field along a": -1.13, "field along c": -2.63, "mean": -1.63}, "resistivity_uohm_cm": {"along a": 24.7, "along c": 26.7, "mean": 25.3}, "mean_free_path_nm": 5.91, "Hall_mobility_cm2_V_s": 6.4, "cell_lengths_A": [3.862, 3.862, 5.425]}, "PBEsol": {"Hall_coefficient_1e-10_m3_C": {"field along a": -0.259, "field along c": 0.2, "mean": -0.106}, "resistivity_uohm_cm": {"along a": 17.7, "along c": 18.8, "mean": 18.1}, "mean_free_path_nm": 6.74, "Hall_mobility_cm2_V_s": 0.59, "cell_lengths_A": [3.833, 3.833, 5.144]}, "RPBE": {"Hall_coefficient_1e-10_m3_C": {"field along a": -0.803, "field along c": -2.55, "mean": -1.39}, "resistivity_uohm_cm": {"along a": 27.1, "along c": 32.2, "mean": 28.6}, "mean_free_path_nm": 5.28, "Hall_mobility_cm2_V_s": 4.8, "cell_lengths_A": [3.923, 3.923, 5.501]}}, "the_resistivity's_lab_check": "This method missed its lab check. At room temperature the main method differed from the measured phonon-limited resistivities of 10 compounds by a factor of 1.6 on average (7 too low). Studies of one compound can differ by 70%. It differed from 16 less certain values, most of which include defects' resistance, by a factor of 1.9 on average (15 too low).", "notes_on_the_results": {"doubts": ["In PBEsol the program puts the Hall tensor's numerical error at over 5%."]}}, "Hall_coefficient_at_295_K_for_assumed_scattering_1e-10_m3_C": {"r²SCAN": {"equal_mean_free_paths": {"field along a": -2.73, "field along c": -2.56, "mean": -2.67}, "equal_relaxation_times": {"field along a": -1.12, "field along c": -2.05, "mean": -1.43}}, "PBEsol": {"equal_mean_free_paths": {"field along a": -1.72, "field along c": -1.0, "mean": -1.48}, "equal_relaxation_times": {"field along a": -0.488, "field along c": -0.857, "mean": -0.611}}, "LAK": {"equal_mean_free_paths": {"field along a": -3.39, "field along c": -3.37, "mean": -3.38}, "equal_relaxation_times": {"field along a": -1.35, "field along c": -2.42, "mean": -1.71}}, "HSE06": {"equal_mean_free_paths": {"field along a": -3.86, "field along c": -4.07, "mean": -3.93}, "equal_relaxation_times": {"field along a": -1.72, "field along c": -3.08, "mean": -2.17}}, "r²SCAN with spin–orbit coupling": {"equal_mean_free_paths": {"field along a": -3.23, "field along c": -2.43, "mean": -2.96}, "equal_relaxation_times": {"field along a": -0.934, "field along c": -0.805, "mean": -0.891}}}, "its_mean_for_equal_paths": {"sign": "All 5 methods with a value have it negative, though they share that assumption.", "range_across_methods_1e-10_m3_C": 2.45, "as_percent_of_their_mean_size": 85.0}, "from_that_mean": {"r²SCAN": {"sign": "as of electrons", "Hall_density_1e22_per_cm3": 2.34, "Hall_density_per_atom": 0.546, "Hall_mobility_for_each_nm_of_path_cm2_V_s": 1.78}, "PBEsol": {"sign": "as of electrons", "Hall_density_1e22_per_cm3": 4.22, "Hall_density_per_atom": 0.985, "Hall_mobility_for_each_nm_of_path_cm2_V_s": 1.09}, "LAK": {"sign": "as of electrons", "Hall_density_1e22_per_cm3": 1.85, "Hall_density_per_atom": 0.431, "Hall_mobility_for_each_nm_of_path_cm2_V_s": 2.16}, "HSE06": {"sign": "as of electrons", "Hall_density_1e22_per_cm3": 1.59, "Hall_density_per_atom": 0.371, "Hall_mobility_for_each_nm_of_path_cm2_V_s": 2.45}, "r²SCAN with spin–orbit coupling": {"sign": "as of electrons", "Hall_density_1e22_per_cm3": 2.11, "Hall_density_per_atom": 0.492, "Hall_mobility_for_each_nm_of_path_cm2_V_s": 1.92}}, "by_band_in_r²SCAN_for_equal_paths": {"about": "The bands near the Fermi level, upwards in energy, but for those with next to no part. Two that a screw axis sticks together on a face of the zone count as one.", "bands": [{"percent_of_the_conductivity": 1.0, "part_of_the_mean_Hall_coefficient_1e-10_m3_C": 0.298}, {"percent_of_the_conductivity": 4.1, "part_of_the_mean_Hall_coefficient_1e-10_m3_C": 0.699}, {"percent_of_the_conductivity": 34.8, "part_of_the_mean_Hall_coefficient_1e-10_m3_C": 1.88}, {"percent_of_the_conductivity": 53.9, "part_of_the_mean_Hall_coefficient_1e-10_m3_C": -4.62}, {"percent_of_the_conductivity": 6.2, "part_of_the_mean_Hall_coefficient_1e-10_m3_C": -0.932}]}, "magnetoresistance": {"about": "The rise of the resistivity in a field, in % and to no finer than 0.001, for equal paths. It depends only on the field times the path. A mean is over fields and currents along x, y and z. These values have no lab check.", "transverse_mean": {"r²SCAN": {"100 T nm": 1.8, "1000 T nm": 50.0}, "PBEsol": {"100 T nm": 1.9, "1000 T nm": 51.0}, "LAK": {"100 T nm": 1.8, "1000 T nm": 49.0}, "HSE06": {"100 T nm": 1.8, "1000 T nm": 50.0}, "r²SCAN with spin–orbit coupling": {"100 T nm": 1.2, "1000 T nm": 43.0}}, "longitudinal_mean": {"r²SCAN": {"100 T nm": 1.1, "1000 T nm": 29.0}, "PBEsol": {"100 T nm": 1.1, "1000 T nm": 28.0}, "LAK": {"100 T nm": 1.1, "1000 T nm": 30.0}, "HSE06": {"100 T nm": 1.1, "1000 T nm": 32.0}, "r²SCAN with spin–orbit coupling": {"100 T nm": 0.69, "1000 T nm": 24.0}}, "in_r²SCAN_at_100_T_nm": {"field along x": {"current along x": 1.0, "current along y": 1.7, "current along z": 1.4}, "field along y": {"current along x": 1.7, "current along y": 1.0, "current along z": 1.4}, "field along z": {"current along x": 2.3, "current along y": 2.3, "current along z": 1.2}}}, "Fermi_surface": {"r²SCAN": {"rho_lambda_1e-16_ohm_m2": {"along a": 14.9, "along c": 15.1, "mean": 15.0}, "mean_speed_1e5_m_s": 6.76, "ballistic_conductance_1e15_S_m2": {"(0001)": 0.5, "(10-10)": 0.497, "(11-20)": 0.508, "(10-11)": 0.49}}, "PBEsol": {"rho_lambda_1e-16_ohm_m2": {"along a": 13.2, "along c": 14.4, "mean": 13.6}, "mean_speed_1e5_m_s": 6.67, "ballistic_conductance_1e15_S_m2": {"(0001)": 0.534, "(10-10)": 0.556, "(11-20)": 0.567, "(10-11)": 0.543}}, "LAK": {"rho_lambda_1e-16_ohm_m2": {"along a": 15.9, "along c": 15.2, "mean": 15.6}, "mean_speed_1e5_m_s": 6.64, "ballistic_conductance_1e15_S_m2": {"(0001)": 0.493, "(10-10)": 0.471, "(11-20)": 0.483, "(10-11)": 0.468}}, "HSE06": {"rho_lambda_1e-16_ohm_m2": {"along a": 16.0, "along c": 16.0, "mean": 16.0}, "mean_speed_1e5_m_s": 7.77, "ballistic_conductance_1e15_S_m2": {"(0001)": 0.471, "(10-10)": 0.463, "(11-20)": 0.475, "(10-11)": 0.458}}, "r²SCAN with spin–orbit coupling": {"rho_lambda_1e-16_ohm_m2": {"along a": 15.4, "along c": 15.6, "mean": 15.5}, "mean_speed_1e5_m_s": 6.31, "ballistic_conductance_1e15_S_m2": {"(0001)": 0.482, "(10-10)": 0.483, "(11-20)": 0.491, "(10-11)": 0.472}}}, "at_0_K": {"Hall_coefficient_1e-10_m3_C": {"r²SCAN": {"equal_mean_free_paths": {"field along a": -2.81, "field along c": -2.81, "mean": -2.81}, "equal_relaxation_times": {"field along a": -1.21, "field along c": -2.24, "mean": -1.55}}}, "largest_change_of_a_component_with_finer_meshes_and_sheets_in_r²SCAN": {"equal_mean_free_paths": {"1e-10_m3_C": 0.005, "percent_of_the_largest_component": 0.2}, "equal_relaxation_times": {"1e-10_m3_C": 0.004, "percent_of_the_largest_component": 0.2}}}, "copper_calculated_likewise": {"Hall_coefficient_at_295_K_1e-10_m3_C": {"with_the_phonons'_scattering": {"r²SCAN": -0.399, "PBEsol": -0.389, "RPBE": -0.477}, "equal_mean_free_paths": {"r²SCAN": -0.357, "PBEsol": -0.358, "LAK": -0.35, "HSE06": -0.375}, "equal_relaxation_times": {"r²SCAN": -0.452, "PBEsol": -0.453, "LAK": -0.444, "HSE06": -0.472}}, "transverse_magnetoresistance_at_100_T_nm_percent": {"r²SCAN": 0.027, "PBEsol": 0.027, "LAK": 0.027, "HSE06": 0.028}}, "structure_in_r²SCAN": {"conventional_cell": {"lengths_A": [3.862, 3.862, 5.4248], "angles_deg": [90.0, 90.0, 120.0]}, "primitive_vectors_A": [[3.862, 0.0, 0.0], [-1.931, 3.3446, 0.0], [0.0, 0.0, 5.4248]], "fractional_sites": [["Ni", 0.0, 0.0, 0.0], ["Te", 0.3333, 0.6667, 0.2397], ["Te", 0.6667, 0.3333, 0.7603]]}, "notes_on_the_results": {"doubts": ["For a field along at least one axis, the Hall coefficient's sign depends on the scattering."]}, "run_times": ["r²SCAN relaxation of the crystal, with a search for lower electronic states, in our DFT code (3 atoms): 86 s on 32 vCPUs (Intel Xeon).", "r²SCAN Fermi sheets at 295 K, with their orbits in a magnetic field, in our DFT code (3 atoms): 352 s on 16 vCPUs (Intel Xeon).", "r²SCAN Fermi sheets at 0 K, with their orbits in a magnetic field, in our DFT code, 2 runs (3 atoms): 29 to 39 s each on 16 vCPUs (AMD EPYC, Intel Xeon).", "PBEsol Fermi sheets at 295 K, with their orbits in a magnetic field, in our DFT code (3 atoms): 162 s on 16 vCPUs (Intel Xeon).", "LAK Fermi sheets at 295 K, with their orbits in a magnetic field, in our DFT code (3 atoms): 207 s on 16 vCPUs (Intel Xeon).", "HSE06 Fermi sheets at 295 K, with their orbits in a magnetic field, in our DFT code (3 atoms): 180 s on 16 vCPUs (Intel Xeon).", "r²SCAN with spin–orbit coupling Fermi sheets at 295 K, with their orbits in a magnetic field, in our DFT code (3 atoms): 67 s on 16 vCPUs (AMD EPYC).", "r²SCAN phonons and their Hall coefficient, in our DFT code (3 atoms): 1,291 s on 32 vCPUs (Intel Xeon).", "PBEsol relaxation of the crystal, with a search for lower electronic states, in our DFT code (3 atoms): 43 s on 32 vCPUs (Intel Xeon).", "PBEsol phonons and their Hall coefficient, in our DFT code (3 atoms): 361 s on 32 vCPUs (AMD EPYC).", "RPBE relaxation of the crystal, with a search for lower electronic states, in our DFT code (3 atoms): 78 s on 32 vCPUs (Intel Xeon).", "RPBE phonons and their Hall coefficient, in our DFT code (3 atoms): 408 s on 32 vCPUs (AMD EPYC)."]}